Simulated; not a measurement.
{"formula": "Cd2GeAs4", "space_group": "Pnma", "property": "a calculation that gave no result", "of": {"calculation": "the study of a defect", "settings": {"put": "vacancy", "on": "Ge", "light": true}}, "method": {"name": "the study of a defect, for the crystal as relaxed in r²SCAN", "program": "dft"}, "caution": "The crystal's structure or ground state is in some doubt; see the notes after the results.", "structure": {"cell": {"a": 7.292, "b": 7.466, "c": 12.738}, "sites": [["Cd", "8d", 0.0948, 0.021, 0.1298], ["Ge", "4c", 0.4184, 0.25, 0.9184], ["As", "4c", 0.0942, 0.25, 0.9622], ["As", "4c", 0.1103, 0.25, 0.4219], ["As", "8d", 0.0439, 0.5108, 0.6749]], "relaxed_in": "r²SCAN", "starting_structure": "a measured one from the Crystallography Open Database"}, "ground_state": {"method": "r²SCAN", "program": "dft", "energy_above_hull_meV_per_atom": 2, "magnetic_order": "none"}, "notes_on_the_results": {"notes": ["The run of HSE06 didn't finish.", "The remaining notes are on the crystal's structure and ground state.", "In r²SCAN, a gap as narrow as this crystal's is often half the real one, or less."]}, "run_times": {"this_calculation": ["r²SCAN single point (28 atoms, 18 k-points): 55 s on 4 vCPUs (Intel Xeon).", "HSE06 single point with band energies, unfinished (28 atoms, 24 k-points, bands at 5 k-points): 15 h on 32 vCPUs (AMD EPYC).", "Together these used 480 vCPU-hours."]}}